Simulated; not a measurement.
{"formula": "Ba5Au2N2", "space_group": "C2/m", "property": "plasma frequency and Fermi velocity", "method": {"name": "r²SCAN+rVV10", "program": "The DFT code and BoltzTraP2 26.3.1", "known_error": "In our tests on 28 metals, its plasma frequencies missed the measured ones by 13% in the median and were mostly too high, most of all in the magnets Fe and FeSn, at 1.7 and 2.6 times the measured."}, "notes": ["BoltzTraP2 interpolated the bands from 1453 irreducible k-points. The sums over the Fermi surface are at 300 K, without spin–orbit coupling. The plasma frequency is Drude's, unscreened. All electrons are taken to have one mean free path λ, which isn't calculated. Correlations that make electrons heavier are left out."], "values": {"plasma_frequency_eV": 1.67, "rms_fermi_velocity_1e5_m_per_s": 3.69, "resistivity_times_mean_free_path_1e-16_ohm_m2": 68.4, "lowest_plasma_frequency_eV": 1.49, "highest_plasma_frequency_eV": 1.93, "resistivity_times_mean_free_path_along_best_axis_1e-16_ohm_m2": 54.9, "resistivity_times_mean_free_path_along_worst_axis_1e-16_ohm_m2": 87.2}, "structure": {"cell": {"a": 17.166, "b": 4.614, "c": 7.659, "beta": 95.3}, "sites": [["Ba", "2a", 0, 0, 0], ["Ba", "4i", 0.1218, 0, 0.6035], ["Ba", "4i", 0.3193, 0, 0.9144], ["Au", "4i", 0.479, 0, 0.6729], ["N", "4i", 0.1582, 0, 0.9158]], "relaxed_in": "r²SCAN+rVV10", "starting_structure": "a calculated one from the Alexandria database"}, "ground_state": {"method": "r²SCAN+rVV10", "program": "dft", "energy_above_hull_meV_per_atom": 60, "magnetic_order": "none"}, "notes_on_the_results": {"notes": ["The plasma frequency is 1.93 eV at 2° from the normal to the ab plane, 1.56 along b and 1.49 at 2° from a, with a root mean square of 1.67. On their own k-mesh, these sums have 0.26 states per eV and atom at the Fermi level.", "The resistivity times λ is 54.9 × 10⁻¹⁶ Ω m² at 2° from the normal to the ab plane, 70.5 along b and 87.2 at 2° from a, with a harmonic mean of 68.4."]}, "run_times": {"this_property": ["r²SCAN+rVV10 single point with band energies, 7 runs (9 atoms, 162 k-points): from 10 s (bands at 205 k-points) to 41 s (bands at 1,453 k-points) on 16 vCPUs (AMD EPYC), summing to 2.5 min.", "BoltzTraP2, band interpolation and Boltzmann transport, 4 runs (9 atoms, 3 bands): from 4 s (69 irreducible k-points) to 11 s (1,453 irreducible k-points) on 4 vCPUs (Intel Xeon), summing to 23 s.", "Together these used 41 vCPU-minutes."]}}